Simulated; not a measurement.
{"formula": "Sc3WMn8", "space_group": "P1", "property": "electric field gradients and quadrupole couplings", "method": {"name": "r²SCAN", "program": "dft", "known_error": "In our tests on 74 crystals, none a known magnet or with a U, 83 quadrupole couplings lay typically 10% from the measured ones, but small ones can be far off, and in four salts with nearly degenerate d orbitals Fe's Mössbauer splittings were mostly 1.6 to 3 times too large."}, "notes": ["The gradients are for atoms at rest. Vzz is the tensor's principal value of largest size. A coupling is the size of eQVzz/h, for the isotope's tabulated quadrupole moment Q (Stone, IAEA, INDC(NDS)-0833, 2021). A site's number counts its element's sites in the structure's order.", "Spin–orbit coupling is left out, which can move the gradients at and beside W. In our tests it moved some heavy elements' by next to nothing, and Bi's in Bi₂Se₃ by over half.", "We haven't compared a gradient at W with measurement, so the known error doesn't cover it.", "The gradients are those of the magnetic state, whose order, uneven filling of the orbitals or slight distortion can give a site a gradient or an asymmetry that the structure's symmetry forbids. Where it makes a site's atoms differ, the largest is given. An NQR line leaves out the hyperfine field of that order, which would split it.", "The remaining notes are on the crystal's structure and ground state.", "r²SCAN can give a metal moments that are too large, or that the real one lacks, and can choose the wrong order.", "r²SCAN's large moments on Mn made several metals' volumes over 5% too large in our tests."], "caution": "Some of these results are doubtful; see the notes after them.", "structure": {"cell": {"a": 5.114, "b": 5.114, "c": 8.855, "alpha": 73.31, "beta": 89.39, "gamma": 60.24}, "sites": [["Sc", "1a", 0, 0, 0], ["Sc", "1a", 0.1252, 0.7496, 0.379], ["Sc", "1a", 0.4948, 0.019, 0.5163], ["W", "1a", 0.6103, 0.7975, 0.8797], ["Mn", "1a", 0.0511, 0.3872, 0.7102], ["Mn", "1a", 0.0542, 0.3717, 0.1852], ["Mn", "1a", 0.0649, 0.889, 0.6974], ["Mn", "1a", 0.3109, 0.3895, 0.943], ["Mn", "1a", 0.5599, 0.8842, 0.1888], ["Mn", "1a", 0.5607, 0.3995, 0.7022], ["Mn", "1a", 0.5677, 0.3907, 0.1781], ["Mn", "1a", 0.8072, 0.3874, 0.4443]], "relaxed_in": "r²SCAN", "starting_structure": "a calculated one from the Alexandria database"}, "values": {"sites": {"Sc1": {"Vzz_1e21_V_per_m2": -0.91, "asymmetry": 0.81, "Vzz_axis": "along a", "isotope": "45Sc", "quadrupole_coupling_size_MHz": 4.87, "highest_NQR_line_MHz": 0.969}, "Sc2": {"Vzz_1e21_V_per_m2": 0.92, "asymmetry": 0.32, "Vzz_axis": "towards a neighbouring Mn", "isotope": "45Sc", "quadrupole_coupling_size_MHz": 4.91, "highest_NQR_line_MHz": 1.04}, "Sc3": {"Vzz_1e21_V_per_m2": 1.1, "asymmetry": 0.59, "Vzz_axis": "towards a neighbouring Mn", "isotope": "45Sc", "quadrupole_coupling_size_MHz": 5.84, "highest_NQR_line_MHz": 1.2}, "W": {"Vzz_1e21_V_per_m2": -4.38, "asymmetry": 0.84}, "Mn1": {"Vzz_1e21_V_per_m2": 1.76, "asymmetry": 0.31, "isotope": "55Mn", "quadrupole_coupling_size_MHz": 14.1, "highest_NQR_line_MHz": 4.14}, "Mn2": {"Vzz_1e21_V_per_m2": -1.62, "asymmetry": 0.51, "isotope": "55Mn", "quadrupole_coupling_size_MHz": 12.9, "highest_NQR_line_MHz": 3.71}, "Mn3": {"Vzz_1e21_V_per_m2": -1.48, "asymmetry": 0.45, "isotope": "55Mn", "quadrupole_coupling_size_MHz": 11.8, "highest_NQR_line_MHz": 3.42}, "Mn4": {"Vzz_1e21_V_per_m2": 1.28, "asymmetry": 0.51, "isotope": "55Mn", "quadrupole_coupling_size_MHz": 10.2, "highest_NQR_line_MHz": 2.92}, "Mn5": {"Vzz_1e21_V_per_m2": 2.1, "asymmetry": 0.78, "isotope": "55Mn", "quadrupole_coupling_size_MHz": 16.7, "highest_NQR_line_MHz": 4.59}, "Mn6": {"Vzz_1e21_V_per_m2": 1.47, "asymmetry": 0.38, "isotope": "55Mn", "quadrupole_coupling_size_MHz": 11.7, "highest_NQR_line_MHz": 3.43}, "Mn7": {"Vzz_1e21_V_per_m2": 1.5, "asymmetry": 0.65, "isotope": "55Mn", "quadrupole_coupling_size_MHz": 12.0, "highest_NQR_line_MHz": 3.36}, "Mn8": {"Vzz_1e21_V_per_m2": -2.74, "asymmetry": 0.13, "isotope": "55Mn", "quadrupole_coupling_size_MHz": 21.8, "highest_NQR_line_MHz": 6.53}}}, "ground_state": {"method": "r²SCAN", "program": "dft", "energy_above_hull_meV_per_atom": 84, "magnetic_order": "antiferromagnetic"}, "notes_on_the_results": {"notes": ["At W, Mn1, Mn2, Mn3, Mn4, Mn5, Mn6, Mn7 and Mn8, a coarser mesh of k-points may change the gradient by up to a quarter, or by 0.04 × 10²¹ V/m² where it is small.", "Where the asymmetry is near 1, Vzz's sign and axis say little.", "The remaining notes are on the crystal's structure and ground state.", "The crystal's relaxation began in space group R3m with 12 atoms in the primitive cell, and didn't keep that symmetry."]}, "run_times": {"this_property": ["r²SCAN single point with electric field gradients, 2 runs (24 atoms, spin-polarised): 15 min (240 k-points) and 1.7 h (490 k-points) on 16 vCPUs (AMD EPYC)."]}}